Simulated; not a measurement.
{"formula": "BaDy2PdO5", "space_group": "P4/mbm", "property": "surface energy and band edges", "of": {"face": "(1 0 0)", "termination": "Dy, with 2 O at 0.21 Å beneath it as cut"}, "method": {"name": "r²SCAN on a slab, with HSE06 for the band edges that are marked so", "program": "our DFT code", "known_error": "In our tests on ten faces, ionisation energies were on average 0.4 eV off in HSE06 and 0.8 in r²SCAN, and up to 1.1 and 1.7 too low (MgO), and seven faces' affinities 0.3 and 0.4 eV off on average, and up to 0.9 and 1.2; the surface energy is untested."}, "notes": ["The band edges are the crystal's own, and leave out the face's states in the gap.", "The cut breaks 15.7 Dy–O (2.22 to 2.41 Å) and 10.5 Ba–O (2.93 Å) bonds per nm², for the two new faces together.", "The band edges leave out the 4f levels of Dy, which may really lie in the gap and set the ionisation energy or the affinity.", "The slab is bare and stoichiometric. A learned potential (PET-OMat) chose its cut and starting positions, from which r²SCAN relaxed it, with its middle held. A reconstruction may have been missed.", "The remaining notes are on the crystal's structure and ground state.", "Dy is calculated as trivalent, with its 4f electrons held in the core, so their moment and levels are left out. Its PAW file is pslibrary's, regenerated with an added f projector that was set by agreement with VASP.", "The gap in r²SCAN is usually too narrow, but the 4f levels that are left out, above all Pr's and Tb's, can really lie inside a wide gap, and make the real one narrower still."], "caution": "Some of these results are doubtful; see the notes after them.", "values": {"surface_energy_J_per_m2": 1.68, "ionisation_energy_eV": 3.12, "electron_affinity_eV": 0.61, "ionisation_energy_hse06_eV": 3.78, "electron_affinity_hse06_eV": -0.11, "gap_at_face_eV": 2.15, "empty_surface_states_below_conduction_bottom_eV": 0.36, "tensile_surface_stress_averaged_over_directions_N_per_m": 0.1, "outer_atoms_move_out_from_slab_middle_A": {"Dy": -0.28}}, "structure": {"cell": {"a": 6.512, "c": 5.855}, "sites": [["Ba", "2a", 0, 0, 0], ["Dy", "4h", 0.1731, 0.6731, 0.5], ["Pd", "2d", 0, 0.5, 0], ["O", "2b", 0, 0, 0.5], ["O", "8k", 0.3591, 0.8591, 0.259]], "relaxed_in": "r²SCAN", "starting_structure": "a measured one from the Crystallography Open Database", "slab": {"atoms": 108, "thickness_A": 19.5, "surface_cell": {"a": 6.51, "b": 11.71, "gamma": 90.0}}}, "ground_state": {"method": "r²SCAN", "program": "our DFT code", "energy_above_hull_meV_per_atom": 0, "magnetic_order_without_4f_moments": "none"}, "notes_on_the_results": {"notes": ["Relaxing doubles the face's cell.", "It moves Ba atoms by up to 1.5 Å, so the values are of a face that has rearranged, and may no longer end as it was cut.", "The lowest of the face's empty states lies only 0.97 eV under the vacuum level, and so may reach well outside the face."]}, "run_times": {"this_property": ["The learned potential PET-OMat, first guess at the structure, which DFT may not use (18 atoms): 10 s on 4 vCPUs (AMD EPYC).", "The learned potential PET-OMat, screening and relaxations of candidate slabs, 3 runs (at most 128 atoms): from 85 s (1 face) to 6.6 min (12 faces) on 16 vCPUs (AMD EPYC), summing to 11 min.", "Our DFT code, r²SCAN relaxation in a fixed cell (54 atoms, 6 k-points, cell with vacuum, 7 steps): 1.9 min on 4 vCPUs (AMD EPYC).", "Our DFT code, r²SCAN relaxation in a fixed cell, 2 runs (6 k-points, cell with vacuum): 75 s (90 atoms, 5 steps) and 1.9 min (72 atoms, 8 steps) on 16 vCPUs (AMD EPYC).", "Our DFT code, r²SCAN single point, 5 runs: from 10 s (18 atoms, 72 k-points) to 3.2 min (90 atoms, 12 k-points, cell with vacuum) on 4 vCPUs, summing to 8.7 min.", "Our DFT code, r²SCAN single point with band energies (90 atoms, 12 k-points, bands at 16 k-points, cell with vacuum): 2.5 min on 16 vCPUs (AMD EPYC).", "Our DFT code, r²SCAN single point with band energies (18 atoms, 36 k-points, bands at 1 k-point): 6 s on 4 vCPUs (AMD EPYC 9R45).", "Our DFT code, HSE06 single point with band energies (18 atoms, 36 k-points, bands at 6 k-points): 2.2 min on 16 vCPUs (AMD EPYC).", "Our DFT code, r²SCAN single point, 4 runs: from 14 s (18 atoms, 150 k-points) to 44 s (54 atoms, 4 k-points, cell with vacuum) on 4 vCPUs (AMD EPYC), summing to 2.0 min.", "Our DFT code, r²SCAN single point, 5 runs (cell with vacuum): from 22 s (72 atoms, 4 k-points) to 57 s (108 atoms, 8 k-points) on 16 vCPUs (AMD EPYC), summing to 2.9 min.", "Our DFT code, HSE06 single point, 2 runs (cell with vacuum): 10 min (36 atoms, 9 k-points) and 88 min (54 atoms, 4 k-points) on 16 vCPUs (AMD EPYC).", "Our DFT code, HSE06 single point (72 atoms, 4 k-points, cell with vacuum): 31 min on 32 vCPUs (AMD EPYC).", "Our DFT code, r²SCAN relaxation in a fixed cell, 3 runs (cell with vacuum, 8 steps): from 32 s (36 atoms, 9 k-points) to 1.8 min (108 atoms, 6 k-points) on 16 vCPUs (AMD EPYC), summing to 3.6 min.", "Our DFT code, r²SCAN single point with band energies, 2 runs (cell with vacuum): 63 s (54 atoms, 25 k-points, bands at 16 k-points) and 2.7 min (108 atoms, 8 k-points, bands at 14 k-points) on 16 vCPUs (AMD EPYC).", "Together these used 51 vCPU-hours.", "These runs were for 3 cuts of its faces together."]}}